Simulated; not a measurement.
{"formula": "CsBiTeO6", "space_group": "P312", "property": "electric field gradients and quadrupole couplings", "method": {"name": "r²SCAN", "program": "dft", "known_error": "In our tests on 74 crystals, 83 quadrupole couplings of various elements lay typically 10% from the measured ones, and within 25% four times in five, though small ones can be far off."}, "notes": ["The gradients are for atoms at rest. Vzz is the tensor's principal value of largest size. A coupling is the size of eQVzz/h, for the isotope's tabulated quadrupole moment Q (Stone, IAEA, INDC(NDS)-0833, 2021, and for Bi arXiv:2503.19488). The gradients are calculated with harder PAW data than usual, which can change the gradients at elements other than Bi by about a tenth.", "Spin–orbit coupling is left out, which can move the gradients at and beside Bi and Te. In our tests it moved some heavy elements' by next to nothing, and Bi's in Bi₂Se₃ by over half.", "The remaining notes are on the crystal's structure and ground state.", "The gap in r²SCAN is typically 20 to 30% too narrow, by our tests."], "caution": "Some of these results are doubtful; see the notes after them.", "structure": {"cell": {"a": 5.43, "c": 6.798}, "sites": [["Cs", "1a", 0, 0, 0], ["Bi", "1d", "1/3", "2/3", 0.5], ["Te", "1f", "2/3", "1/3", 0.5], ["O", "6l", 0.3975, 0.0234, 0.6667]], "relaxed_in": "r²SCAN", "starting_structure": "a calculated one from the Alexandria database"}, "values": {"sites": {"Cs": {"Vzz_1e21_V_per_m2": -11.8, "asymmetry": 0.0, "isotope": "133Cs", "quadrupole_coupling_size_MHz": 0.981, "highest_NQR_line_MHz": 0.21}, "Bi": {"Vzz_1e21_V_per_m2": 15.3, "asymmetry": 0.0, "Vzz_axis": "along c", "isotope": "209Bi", "quadrupole_coupling_size_MHz": 156, "highest_NQR_line_MHz": 26.1}, "Te": {"Vzz_1e21_V_per_m2": 2.62, "asymmetry": 0.0}, "O": {"Vzz_1e21_V_per_m2": 11.2, "asymmetry": 0.97, "isotope": "17O", "quadrupole_coupling_size_MHz": 6.92, "highest_NQR_line_MHz": 1.84}}}, "ground_state": {"method": "r²SCAN", "program": "dft", "energy_above_hull_meV_per_atom": 27, "magnetic_order": "none"}, "notes_on_the_results": {"notes": ["By Löwdin's projections, Bi's p orbital along the axis of Vzz holds 0.53 electrons, and the two across it 0.56 each on average. These counts move charge from anions to cations, so they compare only between sites with like neighbours, and to about 0.03 electron. In our tests an imbalance of under 0.2 electron followed the gradient poorly.", "Where the asymmetry is near 1, Vzz's sign and axis say little.", "The remaining notes are on the crystal's structure and ground state.", "The crystal lies 27 meV per atom above another structure of this formula, one from our own calculations in space group Imma."]}, "run_times": {"this_property": ["r²SCAN single point with electric field gradients (9 atoms, 294 k-points, 800 eV cutoff): 39 s on 4 vCPUs (Intel Xeon).", "r²SCAN single point (9 atoms, 294 k-points): 23 s on 4 vCPUs (Intel Xeon).", "Together these used 4.1 vCPU-minutes."]}}